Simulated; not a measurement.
{"film": "amorphous In–Ga oxide (In:Ga = 2:1)", "defect": "one H in an oxygen vacancy", "method": "Plane-wave PAW DFT in VASP 6.6.1, with the potentials In_d, Ga_d_GW, Zn, O and H, at 450 eV, in a periodic amorphous cell of about 72 metal atoms, made self-consistent at the one k-point (¼, ¼, ¼). Each run begins with a rough one in PBEsol, which in a charged cell gives a BRMIX warning, as it starts from neutral atoms. Every run is a single point at a structure that r²SCAN relaxed in our DFT code, in a cell that a learned potential had quenched. A defect's structure is a minimum from a search about one site. It needn't be the lowest there, nor its charge the stable one. The cell has one defect for about 100 O, and a uniform background cancels any charge. Its O are matched to the perfect film's by the least movement, which also names any vacant site, and a distance from the defect is from the nearest of that site and its H. r²SCAN and LAK are meta-GGAs, and HSE06 is a screened hybrid. A quadrupole coupling, as NMR sees it, is C_Q = eQV_zz/h, where V_zz is the largest principal value in size of the electric field gradient at the nucleus, with the atoms at rest and no spin. η is that tensor's asymmetry, from 0 to 1, and near 1 the sign of C_Q means little. Q is 2.85783 for ²H, −25.58 for ¹⁷O, 772 for ¹¹⁵In, 107 for ⁷¹Ga and 122 for ⁶⁷Zn, in mb (Pyykkö, Mol. Phys. 116, 1328, 2018), the last good to 8%. The cores are frozen, so their polarisation is left out. The atoms described are any H, any hydroxyl's O, the nearest metal to any H on metal and, where electrons are trapped, the nearby metal or pair of metals whose spheres gain most s electrons in r²SCAN. Beside an H, those must also match the metals that hold the electrons in our DFT code. If that leaves no O or no metal, the most changed one is added, which is that within 4 Å whose 1s level the defect moves most, up or down. In, Ga and Zn count as bonded to O within 2.65, 2.35 and 2.5 Å, and to H within 2.45, 2.2 and 2.25, and H to O within 1.3.", "film's_making": "The film is modelled by 8 cubic, periodic and stoichiometric cells of 180 atoms, with no surface and no hydrogen of their own. A learned potential cooled each from a melt, at 10 K/ps from 1,900 to 700 K, at no pressure. r²SCAN relaxed the cells to zero pressure, though a cube keeps a shear stress of about 1 GPa, and aged them: it put a vacancy (neutral, and +2) or a proton at each O, or a hydride beside each metal atom, relaxed, undid that and relaxed again, and kept any form that was over 0.04 eV lower with no O–O or metal–metal bond. A wider search can still find lower ones. A sputtered or ALD film isn't made so, and its structure may differ.", "known_errors": "Against PySCF's r²SCAN with all electrons in 11 small molecules, the gradients at In, Ga and Zn were on average 10 to 12% too small with the usual potentials, and 2 to 4% with semicore ones, which free the next s and p shells. With either they were about 4% too small at O, and 3% too large at H. In four cells of amorphous InGaZnO₄, semicore potentials raised In's by 10%, Ga's by 9% and Zn's by 4%. No value here is corrected for that. In five defects' cells with the usual potentials, a cutoff of 600 eV or four k-points moved an element's in r²SCAN by under 1% on average. No larger cell was tried, and no second code has repeated a film.", "lab_check": "Against seven measured couplings of Zn, Ga and O in crystalline oxides and hydroxides, r²SCAN's median miss was 20%, which misses our bar of 15%, LAK's 20% and HSE06's 18%. r²SCAN's were 20 to 26% too small at three Ga, 43% at the one Zn, and up to 17% too large at three O. With semicore potentials, which we tried afterwards, its median miss was 18%. We found none at In or H, or in a film.", "series": "Quadrupole couplings: single H atoms in oxygen vacancies in amorphous In–Ga oxide (In:Ga = 2:1)", "cell": {"name": "cell 4, site 80, from a later search", "atoms_with_no_defect": "In48 Ga24 O108", "side_Å": 13.19, "film's_density_g/cm³": 6.44}, "charge": "−1", "hydrogen_is": "H on metal", "metals_about_the_vacant_site_in_the_perfect_film": "In2Ga", "atoms_within_4_Å_of_the_defect_or_described_below,_by_their_numbers_in_this_cell,_xyz_in_Å": "the vacant site: 1.12 0.71 0.12; H 179: 0.00 0.00 0.00; In 17: 2.51 -0.05 -0.15; In 33: -0.68 0.78 1.42; Ga 65: 1.36 2.24 -0.83; O 143: -2.24 -0.68 0.56; In 14: -0.68 -2.18 0.82; O 101: -0.33 2.83 -0.07; In 23: -1.99 -0.65 -1.53; O 83: 1.77 -1.88 0.62; O 163: -0.70 -2.36 -1.29; O 78: -0.20 -1.10 2.65; O 107: 3.39 1.55 1.92; O 165: -1.36 1.17 -2.49; O 160: 2.47 3.46 0.24; O 121: 0.42 1.76 2.92; O 129: 1.45 2.38 -2.70; O 112: 4.22 0.95 -1.02; O 81: 2.71 -1.69 -1.76; In 18: 2.05 3.03 2.55; O 178: -2.24 1.74 2.40; In 7: 4.48 2.55 0.28; In 37: 1.10 -3.08 -2.22; In 3: -1.88 3.12 -1.54", "about_this_form": ["In r²SCAN this form's highest filled level lies over the conduction edge or within 0.3 eV of it, so in a larger cell the band may take its electrons.", "Its H is bonded as at charge +1, and metals nearby trap the two further electrons. Except in Ga-rich films with no In, such forms nearly always lie over their site's form at +1 in HSE06, even with the Fermi level at the conduction edge."], "nuclei": [{"nucleus": "²H of atom 179", "is": "an H on metal", "neighbours_(and_how_many_O_each_metal_has)": "In at 1.76 Å (5 O), In at 2.43 Å (6 O); nearest O at 2.41 and 2.65 Å", "C_Q_MHz": {"r²SCAN": 0.048, "LAK": 0.051, "HSE06": 0.049}, "η": {"r²SCAN": 0.12, "LAK": 0.11, "HSE06": 0.1}}, {"nucleus": "¹⁷O of atom 81", "is": "the most changed O within 4 Å", "neighbours_(and_how_many_O_each_metal_has)": "Ga at 2.11 Å (6 O), In at 2.12 Å (5 O), In at 2.18 Å (5 O), In at 2.31 Å (4 O)", "from_the_defect_Å": 3.44, "in_the_perfect_film": "Ga at 1.92 Å (5 O), In at 2.09 Å (5 O), In at 2.18 Å (6 O)", "moved_from_there_Å": 0.45, "in_the_perfect_film_in_r²SCAN": {"C_Q_MHz": 4.81, "η": 0.53}, "C_Q_MHz": {"r²SCAN": -2.39, "LAK": -2.18, "HSE06": -2.58}, "η": {"r²SCAN": 0.82, "LAK": 0.84, "HSE06": 0.86}}, {"nucleus": "¹¹⁵In of atom 33", "is": "the nearest metal to an H on metal", "neighbours": "O at 2.07, 2.11, 2.30, 2.30 and 2.55 Å; H at 1.76 Å; nearest metal In at 3.03 Å", "from_the_defect_Å": 1.76, "in_the_perfect_film": "O at 2.11, 2.11, 2.11, 2.13, 2.23 and 2.46 Å; nearest metal In at 3.11 Å", "moved_from_there_Å": 0.18, "in_the_perfect_film_in_r²SCAN": {"C_Q_MHz": 258, "η": 0.27}, "C_Q_MHz": {"r²SCAN": -438, "LAK": -434, "HSE06": -459}, "η": {"r²SCAN": 0.68, "LAK": 0.68, "HSE06": 0.67}}, {"nucleus": "¹¹⁵In of atom 17", "is": "a metal with a share of the trapped electrons", "neighbours": "O at 2.11, 2.16, 2.31 and 2.48 Å; nearest metal Ga at 2.65 Å", "from_the_defect_Å": 1.61, "in_the_perfect_film": "O at 2.07, 2.15, 2.20, 2.21, 2.26 and 2.35 Å; nearest metal Ga at 2.99 Å", "moved_from_there_Å": 1.04, "s_electrons_gained_in_r²SCAN": 0.15, "in_the_perfect_film_in_r²SCAN": {"C_Q_MHz": 228, "η": 0.42}, "C_Q_MHz": {"r²SCAN": 412, "LAK": 414, "HSE06": 437}, "η": {"r²SCAN": 0.67, "LAK": 0.68, "HSE06": 0.67}}, {"nucleus": "⁷¹Ga of atom 65", "is": "a metal with a share of the trapped electrons", "neighbours": "O at 1.87, 1.95 and 1.97 Å; nearest metal In at 2.65 Å", "from_the_defect_Å": 1.81, "in_the_perfect_film": "O at 1.82, 1.85, 1.91 and 1.92 Å; nearest metal In at 3.16 Å", "moved_from_there_Å": 0.17, "s_electrons_gained_in_r²SCAN": 0.11, "in_the_perfect_film_in_r²SCAN": {"C_Q_MHz": -17.8, "η": 0.66}, "C_Q_MHz": {"r²SCAN": 17.8, "LAK": 18.8, "HSE06": 18.5}, "η": {"r²SCAN": 0.24, "LAK": 0.3, "HSE06": 0.27}}], "other_atoms_within_4_Å": {"columns": "the atom (and its neighbours), its distance from the defect in Å, C_Q in MHz in the perfect film in r²SCAN, the same here in r²SCAN, LAK and HSE06, and η here in r²SCAN", "rows": ["O 143 (In4, was In3) 2.41 2.11 -2.00 -1.99 -2.06 0.07", "In 14 (6 O and 1 H, was 6 O) 2.43 308 -245 -242 -256 0.93", "O 101 (In3Ga) 2.57 -2.05 -2.84 -2.65 -2.93 0.51", "In 23 (5 O) 2.59 -339 -292 -286 -309 0.61", "O 83 (In3Ga) 2.65 1.99 2.21 2.04 2.33 0.77", "O 163 (In4) 2.78 -1.70 2.26 2.11 2.41 0.96", "O 78 (In3Ga, was In2Ga) 2.87 -5.05 -4.33 -4.06 -4.55 0.67", "O 107 (In2Ga, was In3Ga) 3.02 -3.22 3.47 3.26 3.71 0.65", "O 165 (In4) 3.07 2.65 2.85 2.74 2.92 0.37", "O 160 (In3Ga) 3.07 -2.27 2.04 1.98 2.04 0.74", "O 121 (In3) 3.07 2.26 2.76 2.56 2.90 0.21", "O 129 (In2Ga) 3.29 -6.05 5.46 5.09 5.84 0.86", "O 112 (In3) 3.31 2.62 3.18 2.89 3.34 0.54", "In 18 (5 O) 3.48 -190 -233 -229 -248 0.08", "O 178 (In3Ga) 3.71 1.82 1.90 1.80 1.92 0.07", "In 7 (5 O) 3.84 278 182 180 191 0.42", "In 37 (5 O, was 6 O) 3.96 -213 275 271 289 0.67", "In 3 (6 O) 3.96 -70 61 61 64 0.94"]}, "run_times": ["r²SCAN ground state, with core levels and field gradients, in VASP, 2 runs (180 atoms): 629 to 1,107 s each on 16 vCPUs (AMD EPYC).", "LAK ground state, with core levels and field gradients, in VASP (180 atoms): 859 s on 16 vCPUs (AMD EPYC).", "HSE06 ground state, with core levels and field gradients, in VASP (180 atoms): 3,119 s on 16 vCPUs (AMD EPYC)."]}